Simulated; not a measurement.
{"formula": "K7(O2)6Cl", "space_group": "R-3", "property": "magnetic ground state among collinear orders", "method": {"name": "r²SCAN", "program": "dft", "known_error": "On insulators without a U in our tests, it told rightly whether a magnet has a net moment or is an antiferromagnet in 124 of 135, missed measured ordered moments by 0.4 μB on average, and gave an order to 9 of 22 that really have none. Its competing phases and elements may have used any of our builds. Put on one zero, their energies agreed within 0.13 meV per atom in nine of ten, but about one magnetic run in fifty ended in another state."}, "notes": ["The moments are spins alone, and a site's is that within a sphere whose radius is about 0.4 of its atom's shortest bond.", "A label such as O1 counts that element's sites, in the structure's order.", "Where the moments lie on non-metals, the gap in r²SCAN can be far narrower than a hybrid functional's."], "caution": "Some of these results are doubtful; see the notes after them.", "structure": {"cell": {"a": 13.776, "c": 6.293}, "sites": [["K", "3a", 0, 0, 0], ["K", "18f", 0.0428, 0.2365, 0.6607], ["Cl", "3b", 0, 0, 0.5], ["O", "18f", 0.012, 0.8065, 0.9067], ["O", "18f", 0.0661, 0.4736, 0.8771]], "relaxed_in": "r²SCAN", "starting_structure": "a calculated one from the Alexandria database"}, "values": {"magnetic_order": "ferromagnetic", "kind_of_order_is_decided_in_this_method": false, "net_moment_μB_per_formula_unit": 6.0, "magnetisation_T": 0.2, "site_moments_μB": {"O1": 0.32, "O2": 0.32}, "list_of_orders": [{"order": "spins opposed in 2/3 of the O2–O2 pairs at 2.75 Å, none of the O1–O2 pairs at 2.91 Å and 1/3 of the O2–O2 pairs at 3.58 Å", "energy_meV_per_magnetic_atom": 0.0}, {"order": "parallel spins", "energy_meV_per_magnetic_atom": 0}, {"order": "spins opposed in none of the O2–O2 pairs at 2.75 Å, none of the O1–O2 pairs at 2.91 Å and all of the O2–O2 pairs at 3.58 Å", "energy_meV_per_magnetic_atom": 0.2}]}, "ground_state": {"method": "r²SCAN", "program": "dft", "energy_above_hull_meV_per_atom": 42}, "notes_on_the_results": {"notes": ["By their coarse meshes of k-points, the list's energies can be several meV off.", "The magnetic order is undecided, since the lowest states are too close to rank with confidence. One of them has opposed spins and no net moment, and the values are for another.", "This is the lowest state found from 11 collinear starts. The list's distances and energies, per O, are from rougher runs with fewer k-points, on the structure relaxed from parallel spins. With the full k-points, and relaxed only where that promised a gain, the best other state lies within 0.1 meV per O of it. The gap depends on the order: in r²SCAN and on the same k-points, another state, with opposed spins and no net moment, has a gap that is 0.10 eV wider. The list leaves out further states, from +2.2 up."]}}